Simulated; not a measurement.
{"formula": "PdAg2Au4", "space_group": "Cmmm", "property": "plasma frequency and Fermi velocity", "method": {"name": "r²SCAN", "program": "The DFT code and BoltzTraP2 26.3.1", "known_error": "In our tests on 28 metals, its plasma frequencies missed the measured ones by 13% in the median and were mostly too high, most of all in the magnets Fe and FeSn, at 1.7 and 2.6 times the measured."}, "notes": ["BoltzTraP2 interpolated the bands from 2006 irreducible k-points. The sums over the Fermi surface are at 300 K, without spin–orbit coupling. The plasma frequency is Drude's, unscreened. All electrons are taken to have one mean free path λ, which isn't calculated. Correlations that make electrons heavier are left out."], "values": {"plasma_frequency_eV": 7.44, "rms_fermi_velocity_1e5_m_per_s": 10.7, "resistivity_times_mean_free_path_1e-16_ohm_m2": 10.1, "lowest_plasma_frequency_eV": 7.05, "highest_plasma_frequency_eV": 7.65, "resistivity_times_mean_free_path_along_best_axis_1e-16_ohm_m2": 9.31, "resistivity_times_mean_free_path_along_worst_axis_1e-16_ohm_m2": 11.9}, "structure": {"cell": {"a": 2.884, "b": 29.534, "c": 2.85}, "sites": [["Pd", "2a", 0, 0, 0], ["Ag", "4j", 0, 0.2906, 0.5], ["Au", "4i", 0, 0.1387, 0], ["Au", "4j", 0, 0.4334, 0.5]], "relaxed_in": "r²SCAN", "starting_structure": "a calculated one from the Alexandria database"}, "ground_state": {"method": "r²SCAN", "program": "dft", "energy_above_hull_meV_per_atom": 68, "magnetic_order": "none"}, "notes_on_the_results": {"notes": ["The plasma frequency is 7.65 eV along c, 7.59 along a and 7.05 along b, with a root mean square of 7.44. On their own k-mesh, these sums have 0.32 states per eV and atom at the Fermi level.", "The resistivity times λ is 9.31 × 10⁻¹⁶ Ω m² along c, 9.39 along a and 11.9 along b, with a harmonic mean of 10.1."]}, "run_times": {"this_property": ["r²SCAN single point with band energies (7 atoms, 360 k-points, bands at 127 k-points): 22 s on 4 vCPUs (AMD EPYC).", "r²SCAN single point with band energies, 7 runs (7 atoms, 360 k-points): from 12 s (bands at 320 k-points) to 21 s (bands at 1,003 k-points) on 16 vCPUs, summing to 1.9 min.", "BoltzTraP2, band interpolation and Boltzmann transport, 4 runs (7 atoms, 8 bands): from 16 s (127 irreducible k-points) to 47 s (2,006 irreducible k-points) on 4 vCPUs (AMD EPYC), summing to 1.7 min.", "Together these used 38 vCPU-minutes."]}}